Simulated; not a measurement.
{"step": "CH3CH2CH2* → CH3CH2CH* + H*", "face": "NiSi₂(111)", "about": "Part of a network of reactions for the thermal atomic layer deposition of NiSi2 on itself. The slab was cut from the crystal at rev-vdW-DF2's lattice (a = 5.437 Å), and is 10.9 Å thick, with its lowest 50% of atoms held and Si outermost. In rev-vdW-DF2 it had the lowest surface energy of 18 endings of 9 low-index faces that aren't polar, each in its smallest cell, at chemical potentials midway between those of the film's equilibria with its two neighbouring solids. In rev-vdW-DF2's tests of this slab with Cl, CO and an adatom, a finer k-mesh than the energies' moved an energy of adsorption by up to 0.02 eV (2.5%), a wider cell (where the site was the same) by 0.009 eV (1.1%), and more held layers by 0.01 eV (1.2%), where the percentages are of those energies' mean size.", "method": "Plane-wave PAW DFT in our DFT code. rev-vdW-DF2 made the structures and vibrations, from starts that learned potentials proposed, and r²SCAN+rVV10, optB88-vdW and RPBE are single points on those structures. optB88-vdW is close kin to rev-vdW-DF2, so their agreement shows little, and RPBE has no dispersion, so it binds large fragments too weakly. A star marks what is adsorbed. Each fragment is alone in its cell on a clean face, where a film that grows is crowded and rough. Energies are electronic, with no zero-point energy unless they say so. The slab is Ni36Si72, with its lowest 54 atoms held, in a cell of 1.15 nm² by 27.5 Å, with a dipole correction. Its k-mesh is 2×2 shifted for structures and 3×3 shifted for energies, which are extrapolated from a Gaussian smearing of 0.2 eV. Each energy had a search for lower electronic states. rev-vdW-DF2's also tested for a magnet, and the other methods have spin only where it found one. Wavenumbers are with the slab held still, so by the reduced mass the stretch of a bond to one of its atoms is too low, by up to about half where that atom is much the lighter. Reactants and products are each at their lowest found, and apart, from runs that aren't among those timed here. Atoms count as bonded within 1.22 times the sum of their covalent radii plus 0.1 Å, and hollows of different stacking aren't told apart.", "search": "The learned potential PET-MAD began 18 scans and 40 guesses with the bonds half made, and refined the lowest, which it also tried at 24 other places. Another learned potential climbed from 32 copies of the lowest tops. DFT tried 3 of the lowest paths, and a lower one may exist. Moves between sites and conformers are taken to be faster than the step. One calculator jumped between all these structures, which is the likely cause of any warning on its trajectory's energy.", "known_errors": ["Against 15 barriers of small molecules on Ru, Rh, Ir and NiAl, derived from measurements (three are those of functionals that match molecular beams, one of them RPBE), the mean absolute error was 0.41 eV (46% of the mean size) in rev-vdW-DF2, 0.50 (55%) in r²SCAN+rVV10, 0.35 (39%) in optB88-vdW and 0.16 (18%) in RPBE. On average rev-vdW-DF2 put the 7 from the gas 0.56 eV (77%) too low, the 5 splittings on the surface 0.29 eV (31%) too low and the 3 recombinations 0.28 eV (22%) too high. In rev-vdW-DF2, 29 differences between them of over 0.2 eV (0.87 on average) were 58% off, and 86% had the right sign. So rev-vdW-DF2 missed our pass mark (0.2 eV and 25%, with differences under 50% off and 85% right in sign). RPBE met it. Trends between faces are barely tested. No measured case had a halogen, a precursor or a large ligand, or was on Mo or a silicide.", "A random 162 steps were searched again on PET-MAD alone, about three times as hard and from another seed. In rev-vdW-DF2 its top was over 0.1 eV lower (about 14% of a typical barrier) in 24, and that much higher in 11. Only 10 of the lower ones were converged saddles that lead to the products, and those were at most 0.5 eV lower.", "As a test of the program alone, VASP made r²SCAN+rVV10 single points on the same structures for 1099 steps of smaller fragments without spin. Its barriers differed from our DFT code's by a mean 0.004 eV (0.6% of their mean size), and by at most 0.03."], "outcome": "The top is a saddle that was converged on DFT's forces, with a negative curvature along its mode. DFT relaxations from its two sides gave the structures before and after it. Those could stop at 0.05 eV/Å, so either may be a shelf and no true minimum.", "top_above_the_reactants_eV": {"rev-vdW-DF2": 1.76, "r²SCAN+rVV10": 1.88, "optB88-vdW": 1.82, "RPBE": 2.0, "range": "0.24 eV, 13% of their mean size (0.12 eV without RPBE)"}, "reaction_energy_eV": {"rev-vdW-DF2": 0.98, "r²SCAN+rVV10": 1.01, "optB88-vdW": 0.98, "RPBE": 1.2, "range": "0.22 eV, 21% of their mean size (0.03 eV without RPBE)", "signs": "agree"}, "rates": {"about": "By transition-state theory, at kT/h over the highest in free energy of the top and the two sides, with no tunnelling, diffusion or count of equivalent paths. Where two fragments meet, a constant is per site, and is to be multiplied by both coverages. The adsorbate's atoms vibrate harmonically on a rigid slab, with imaginary modes and those under 50 cm⁻¹ raised to that, which understates the entropy of what is loosely bound.", "°C": [200, 300, 400], "forward": {"rev-vdW-DF2_zero_point_change_to_the_top_eV": -0.17, "rev-vdW-DF2_prefactor_over_the_top_at_300_°C_per_s": "1.3e+12", "log10_rate_constant_per_s": {"rev-vdW-DF2": [-4.8, -1.8, 0.3], "r²SCAN+rVV10": [-6.1, -2.9, -0.6], "optB88-vdW": [-5.4, -2.3, -0.1], "RPBE": [-7.4, -4.0, -1.5], "range": [2.6, 2.2, 1.8], "range_without_RPBE": [1.3, 1.1, 0.9]}}, "backward": {"rev-vdW-DF2_zero_point_change_to_the_top_eV": -0.06, "rev-vdW-DF2_prefactor_over_the_top_at_300_°C_per_s": "6.6e+12", "log10_rate_constant_per_s": {"rev-vdW-DF2": [5.1, 6.5, 7.5], "r²SCAN+rVV10": [4.2, 5.7, 6.8], "optB88-vdW": [4.6, 6.0, 7.1], "RPBE": [4.8, 6.2, 7.2], "range": [0.9, 0.8, 0.7], "range_without_RPBE": [0.9, 0.8, 0.7]}}}, "in_rev-vdW-DF2": {"apart": {"CH3CH2CH2*": "C to 1 Si", "CH3CH2CH*": "C to 1 Ni and 1 Si", "H*": "H to 1 Si"}, "along_the_path": {"before": {"eV_against_the_top_on_the_structures_mesh": -1.74, "parting_C1–H3_Å": 1.11, "bonded": "C to 1 Si"}, "top": {"eV_against_the_top_on_the_structures_mesh": 0.0, "parting_C1–H3_Å": 1.8, "bonded": "C to 1 Ni and 1 Si; H to 1 Ni and 1 Si"}, "after": {"eV_against_the_top_on_the_structures_mesh": -0.83, "parting_C1–H3_Å": 2.99, "bonded": "C to 1 Ni and 1 Si; H to 1 Si"}}, "at_the_top": {"bonds_to_the_slab_Å": {"C1–Si(s)": [1.84], "C1–Ni(s)": [2.27], "H3–Ni(s)": [1.65], "H3–Si(s)": [1.73]}, "own_bonds_Å": {"C1–C4": 1.51, "C4–C7": 1.53}, "bader_charge_e": -1.01, "bader_charges_e": {"C1": -0.85, "C4": 0.06, "C7": 0.03}, "work_function_eV": {"clean": 4.74, "with_it": 4.39}, "d_band_centre_of_the_bonded_atoms_when_clean_eV": -2.67, "largest_move_of_a_slab_atom_Å": 0.22, "wavenumbers_cm-1": "557i 78 88 146 221 248 267 362 614 684 745 897 941 992 1034 1078 1191 1237 1301 1311 1359 1402 1441 1441 2889 2926 2933 2948 2990 3012", "structure_Å": "C1 0.00 0.00 1.44; H2 -0.50 0.89 1.85; H3 1.09 1.33 0.91; C4 0.74 -0.81 2.48; H5 -0.03 -1.26 3.14; H6 1.26 -1.66 2.01; C7 1.71 0.02 3.33; H8 2.17 -0.61 4.11; H9 1.19 0.85 3.82; H10 2.51 0.44 2.71; Ni(s) 1.07 0.48 -0.51; Si(s) -0.95 -0.68 0.02; Si(s) 1.10 2.85 0.08"}}, "run_times": ["a search for a fragment's poses with the learned potential PET-MAD (118 atoms): 1,198 s on 16 vCPUs (AMD EPYC).", "a search for a step's saddles with the learned potential PET-MAD (118 atoms): 1,547 s on 16 vCPUs (AMD EPYC).", "rev-vdW-DF2 search for a saddle and its ends in our DFT code, with the learned potential PET-MAD choosing the steps (118 atoms): 941 s on 16 vCPUs (AMD EPYC).", "rev-vdW-DF2 relaxation of a slab in our DFT code (108 atoms): 33 s on 16 vCPUs (AMD EPYC).", "rev-vdW-DF2 single point on a slab in our DFT code, with a search for lower electronic states, 3 runs (108 to 118 atoms): 26 to 426 s each on 16 vCPUs (AMD EPYC).", "r²SCAN+rVV10 single point on a slab in our DFT code, with a search for lower electronic states, 2 runs (108 to 118 atoms): 128 to 173 s each on 16 vCPUs (AMD EPYC).", "optB88-vdW single point on a slab in our DFT code, with a search for lower electronic states, 2 runs (108 to 118 atoms): 47 to 91 s each on 16 vCPUs (AMD EPYC).", "RPBE single point on a slab in our DFT code, with a search for lower electronic states, 2 runs (108 to 118 atoms): 45 to 57 s each on 16 vCPUs (AMD EPYC).", "searches for saddles and their ends with a learned potential, and not DFT (118 atoms): 20 s on one shared H100.", "rev-vdW-DF2 force constants of an adsorbate by finite differences in our DFT code, 2 runs (118 atoms): 601 to 631 s each on 16 vCPUs (AMD EPYC)."]}